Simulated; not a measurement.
{"formula": "Sc6InAs2Te3", "space_group": "C2/m", "property": "relaxed structure and formation energy", "method": {"name": "r²SCAN", "program": "dft", "known_error": "On compounds other than oxides and halides in our tests, it missed measured formation enthalpies by 0.06 eV per atom and volumes by 1.6% on average. Its competing phases and elements may have used any of our builds. Put on one zero, their energies agreed within 0.13 meV per atom in nine of ten, but about one magnetic run in fifty ended in another state."}, "notes": ["A learned potential took the relaxation's first steps, and DFT finished it. No distortion of lower symmetry was looked for, except any that an order of spins or orbitals brings, so the crystal may be unstable against one.", "The values with spin–orbit coupling rest on a further run, with no atom moved. All the others leave it out.", "The hull is built from a list of measured and predicted phases of these elements, in the same method. Most of those were relaxed by a learned potential and then loosely by DFT, which in a few left the potential's cell as it was.", "In our tests the cohesive energies of 22 transition metals missed by 0.4 eV per atom on average, and a compound carries its elements' errors in proportion.", "The states at the Fermi level are averaged over about 0.1 eV.", "A label such as Sc1 counts that element's sites, in the structure's order.", "Our list of phases has no other structure of this formula, so none was compared."], "values": {"formation_energy_eV_per_atom": -1.264, "energy_above_hull_meV_per_atom": 84, "cohesive_energy_eV_per_atom": 4.52, "band_gap_eV": 0.0, "states_at_fermi_level_per_eV_per_atom": 0.4, "unenhanced_sommerfeld_coefficient_mJ_per_K2_per_mol_of_atoms": 0.94, "density_g_per_cm3": 5.33, "volume_Å3_per_atom": 23.8, "magnetic_order": "none", "formation_energy_with_spin_orbit_eV_per_atom": -1.261, "band_gap_with_spin_orbit_eV": 0.0, "states_at_fermi_level_with_spin_orbit_per_eV_per_atom": 0.4, "dimensions_of_bonding": 3, "is_polar": false, "nearest_neighbours_Å": {"Sc–As": 2.7, "Sc–In": 2.86, "Sc–Te": 2.9}, "neighbours": {"Sc1": "2 As at 2.75 Å, 1 In at 2.87 Å and 3 Te (1 at 2.92 and 2 at 3.04 Å)", "Sc2": "3 As (1 at 2.70 and 2 at 2.73 Å), 3 Te (2 at 3.01 and 1 at 3.04 Å) and 3 Sc (2 at 3.69 and 1 at 3.74 Å) [ScAs₃Te₃ octahedron, angles 83 to 95°]", "Sc3": "1 As at 2.75 Å, 2 In at 2.86 Å and 3 Te (2 at 2.90 and 1 at 3.01 Å) [ScAsTe₃, with angles of 86, 87, 92 and 178°]", "In": "6 Sc (4 at 2.86 and 2 at 2.87 Å) [octahedron, angles 84 to 96°]", "As": "6 Sc (1 at 2.70, 2 at 2.73 and 3 at 2.75 Å)", "Te1": "6 Sc (4 at 2.90 and 2 at 3.04 Å)", "Te2": "6 Sc (1 at 2.92, 3 at 3.01 and 2 at 3.04 Å)"}, "lowest_mixture_of_other_formulas": [{"formula": "Sc2AsTe", "space_group": "P6_3/mmc", "share_of_atoms": 0.667, "formation_energy_eV_per_atom": -1.547, "structure_is_by_analogy": true}, {"formula": "Sc7Te8", "space_group": "P-1", "share_of_atoms": 0.156, "formation_energy_eV_per_atom": -1.411, "structure_is_from": "our own calculations"}, {"formula": "ScIn", "space_group": "P4/mmm", "share_of_atoms": 0.146, "formation_energy_eV_per_atom": -0.556, "structure_is_from": "the Materials Project"}, {"formula": "Sc2In", "space_group": "P6_3/mmc", "share_of_atoms": 0.031, "formation_energy_eV_per_atom": -0.477, "structure_is_from": "the Materials Project"}], "energy_above_that_mixture_meV_per_atom": 84}, "structure": {"cell": {"a": 17.794, "b": 4, "c": 8.265, "beta": 103.85}, "sites": [["Sc", "4i", 0.1658, 0, 0.1091], ["Sc", "4i", 0.1757, 0, 0.5663], ["Sc", "4i", 0.4913, 0, 0.7488], ["In", "2a", 0, 0, 0], ["As", "4i", 0.3319, 0, 0.662], ["Te", "2c", 0, 0, 0.5], ["Te", "4i", 0.3345, 0, 0.1675]], "relaxed_in": "r²SCAN", "before_relaxation": {"source": "a calculated one from the Alexandria database", "space_group": "C2/m", "cell": {"a": 17.786, "b": 4.002, "c": 8.282, "beta": 103.71}, "sites": [["Sc", "4i", 0.1674, 0, 0.1102], ["Sc", "4i", 0.1756, 0, 0.5663], ["Sc", "4i", 0.4906, 0, 0.7462], ["In", "2a", 0, 0, 0], ["As", "4i", 0.3319, 0, 0.6626], ["Te", "2c", 0, 0, 0.5], ["Te", "4i", 0.3357, 0, 0.1673]]}}, "notes_on_the_results": {"notes": ["Through its 2 As and 3 Te, Sc1 shares edges with 8 Sc, and corners with 9 Sc (Sc–As/Te–Sc 89 to 178°). Through its 3 As and 3 Te, Sc2 shares edges with 12 Sc, and corners with 6 Sc (Sc–As/Te–Sc 177 to 180°). Through its 1 As and 3 Te, Sc3 shares edges with 5 Sc, and corners with 10 Sc (Sc–As/Te–Sc 87 to 180°). That count leaves out In.", "The formation energy is relative to hcp Sc (ferromagnetic in r²SCAN, unlike the real metal; the moments lower that metal by about 40 meV per Sc atom), tetragonal In, black As (not its usual form) and trigonal Te.", "No lower state came from starting with parallel spins."]}, "run_times": {"relaxation_and_ground_state": ["The learned potential PET-MAD, first guess at the structure, which DFT may not use (12 atoms): 13 s on 4 vCPUs (Intel Xeon).", "r²SCAN single point, 2 runs (12 atoms): 26 s (135 k-points, light settings) and 36 s (36 k-points, spin-polarised) on 4 vCPUs (Intel Xeon).", "r²SCAN single point, 3 runs (12 atoms): from 13 s to 26 s (both of those: 135 k-points, spin-polarised, light settings) on 16 vCPUs (Intel Xeon), summing to 54 s.", "r²SCAN relaxation (12 atoms, 135 k-points, 5 steps): 21 s on 16 vCPUs (Intel Xeon).", "r²SCAN single point with band energies (12 atoms, 160 k-points, bands at 225 k-points): 23 s on 16 vCPUs (Intel Xeon).", "r²SCAN single point with density of states (12 atoms, 80 k-points, 640-point k-mesh for the density of states): 10 s on 16 vCPUs (AMD EPYC).", "r²SCAN+SOC single point with density of states (12 atoms, 80 k-points, 640-point k-mesh for the density of states): 70 s on 16 vCPUs (Intel Xeon).", "Together these used 52 vCPU-minutes."]}}